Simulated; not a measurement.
{"formula": "NiPdGaAl", "space_group": "P4mm", "property": "optical response and colour of a metal", "method": {"name": "r²SCAN", "program": "dft", "known_error": "In our tests on 21 metals, its reflectance near 633 nm missed the measured one by 4 percentage points in the median, but by 19 to 28 in copper, TiN and AuAl₂, and in an earlier test by 38 in VN."}, "notes": ["The spectrum is that of independent particles, without local fields or spin–orbit coupling. The free electrons' damping isn't calculated, but taken as 0.1 eV. The transitions between bands are smeared by 0.1 eV, and their lifetimes, which would smooth peaks and dips, are left out.", "A reflectance is a flat surface's at normal incidence, and the colour is that of its mirror reflection in daylight. They and ε are means over polarisations. The film is free-standing and has that mean ε, and the sunlight is AM1.5G. The sphere is far smaller than the wavelength, and a value for a range is a mean over photon energy. The dip is the lowest clear local minimum from 390 to 750 nm, and its place is only rough.", "The lowest plasmon is taken as the first energy at which ε₁ rises through zero with an ε₂ under 2, or under 5 if that zero is sharp. The strongest peak of energy loss can lie far higher. Over 8 eV ε₁ often grazes zero, so the plasmon can be many eV wide, and another zero could have counted. Its energy hasn't been tested against measurement."], "structure": {"cell": {"a": 2.945, "c": 6.029}, "sites": [["Ni", "1a", 0, 0, 0], ["Pd", "1a", 0, 0, 0.4948], ["Ga", "1b", 0.5, 0.5, 0.7732], ["Al", "1b", 0.5, 0.5, 0.2305]], "relaxed_in": "r²SCAN", "starting_structure": "a calculated one from the Alexandria database"}, "values": {"unscreened_plasma_energy_of_free_electrons_eV": 7.28, "least_unscreened_plasma_energy_over_polarisations_eV": 7.06, "polarisation_of_plasmon_and_onset": "none, as they are those of the mean ε", "lowest_plasmon_eV": 17.66, "interband_onset_eV": null, "reflectance_percent": {"450 nm": 40, "550 nm": 36, "633 nm": 43, "650 nm": 46}, "permittivity_at_633_nm": {"ε1": -1.7, "ε2": 7.1}, "dip_in_reflectance": {"wavelength_nm": 560, "reflectance_percent": 35}, "interband_ε2": {"0.5 eV": 19, "0.75 eV": 8.5, "1 eV": 5.7, "1.25 eV": 5.3, "1.5 eV": 3.9, "2 eV": 6.5, "3 eV": 11, "5 eV": 9.3}, "plasmonic_quality_−ε1/ε2_at_633_nm": 0.24, "colour_CIELAB": {"L*": 68, "a*": 4, "b*": -3, "C*": 5}, "sunlight_absorbed_by_an_opaque_piece_percent": 36, "daylight_through_a_10_nm_film_percent": 45, "width_of_hyperbolic_range_eV": 0.0, "absorption_of_a_small_sphere_in_water_um2_per_um3": {"400 to 700 nm": 22, "700 to 1350 nm": 7.7}, "mean_interband_ε2_from_800_to_2500_nm": 7.3}, "ground_state": {"method": "r²SCAN", "program": "dft", "energy_above_hull_meV_per_atom": 50, "magnetic_order": "none"}, "notes_on_the_results": {"notes": ["The free electrons' plasma energy is 7.28 eV (7.4 across c and 7.1 along c). The mean ε₁ first rises through zero at 2.07 eV, but with an ε₂ of 7.5 that is too damped to count as a plasmon. The lowest zero that is sharp, or has little loss, is the plasmon at 17.66 eV.", "Up to 8 eV, the mean ε₂ of the transitions between bands has local peaks of 11 at 3.0 eV and 10 at 5.3 eV. It is already over 1 at 0.3 eV, the lowest energy that is looked at, so no onset is given. A clear window, in which it stays under 1 just above the plasmon, is looked for only where the plasmon lies under 5 eV.", "At 633 nm, depending on the polarisation, it reflects 42% across c and 45% along c, a contrast of 3 points.", "Between 0.5 and 5 eV, a small sphere of it in water absorbs with its most prominent peak at 1.92 eV, where its cross-section for each volume is 29 μm² per μm³ and ε is −3.4 + 6.1i for the polarisation that absorbs most. By 5 eV that cross-section has risen further, to 38. The sphere's plasmon needs ε₁ near −3.5 and a small ε₂.", "From 5.52 eV to 6.47 eV, ε₁ is negative for one polarisation and positive for another, and that is the widest of several such stretches. But to count as hyperbolic it has to be larger in size than ε₂ in both, and no such range is 0.05 eV wide. Within that stretch it comes nearest at 6.28 eV, where ε is 0.72 + 8.0i across c and −0.59 + 7.9i along c."]}, "run_times": {"this_property": ["r²SCAN single point with independent-particle optics (4 atoms, 1,152 k-points, 55 bands, k·p interpolation between the k-points): 37 s on 4 vCPUs (AMD EPYC)."]}}